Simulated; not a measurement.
{"formula": "Na2Ce(CO3)(PO4)", "space_group": "P2_1/m", "property": "refractive index and optical absorption", "method": {"name": "r²SCAN+U by independent particles, moved to HSE06's gap, without excitons, local fields, phonons or spin–orbit coupling", "program": "dft", "known_error": "We have no test on magnets, and in our tests on 54 other crystals with direct gaps over 1.2 eV, it missed the refractive index measured below the gap by 3% on average."}, "notes": ["Spin–orbit coupling, which is left out, splits a partly filled f shell, and may change the gap and this spectrum markedly.", "The onsets share the error of HSE06's gap. We have no test on such magnets, and in our tests on 44 magnetic insulators of 3d metals HSE06 missed the measured gap by 0.7 eV on average.", "Coordinates of k are in the reciprocal axes of the conventional cell.", "The remaining notes are on the crystal's structure and ground state.", "In our tests on UO₂, CeO₂ and CeF₃, the gap in r²SCAN+U was about 1 to 3 eV too narrow (against the measured gaps in Chen and Kaltsoyannis, J. Phys. Chem. C 126, 11426, 2022; Lukens et al., Chemical Science, 2023; and Itoh et al., Journal of Luminescence, 2009).", "r²SCAN+U can choose the wrong magnetic order, or give one to a crystal that really has none."], "caution": "Some of these results are doubtful; see the notes after them.", "structure": {"cell": {"a": 5.188, "b": 7.07, "c": 9.396, "beta": 89.35}, "sites": [["Na", "4f", 0.257, 0.0079, 0.1974], ["Ce", "2e", 0.2103, 0.25, 0.5979], ["C", "2e", 0.2337, 0.25, 0.904], ["P", "2e", 0.7175, 0.25, 0.4031], ["O", "2e", 0.0139, 0.25, 0.839], ["O", "2e", 0.2522, 0.25, 0.0368], ["O", "2e", 0.4349, 0.25, 0.3564], ["O", "2e", 0.4372, 0.25, 0.82], ["O", "2e", 0.7113, 0.25, 0.5694], ["O", "4f", 0.1315, 0.5742, 0.6458]], "relaxed_in": "r²SCAN+U (U = 1 eV on Ce)", "starting_structure": "a calculated one from the Materials Project"}, "values": {"refractive_index_at_long_wavelengths": 1.55, "electronic_permittivity": 2.4, "refractive_index_at_589_nm": 1.56, "refractive_index_at_589_nm_by_polarisation": {"along b": 1.52, "along a": 1.57, "along c": 1.59}, "birefringence_at_long_wavelengths": 0.072, "birefringence_at_589_nm": 0.075, "abbe_number": 72, "onset_of_direct_absorption_at_1_per_μm_eV": 5.98, "onset_above_band_gap_eV": 1.44, "onset_of_direct_absorption_at_10_per_μm_eV": 8.34, "direct_absorption_at_589_nm_per_μm": 0, "efficiency_of_an_ideal_solar_cell_0.5_μm_thick_by_direct_absorption_percent": 0.0}, "ground_state": {"method": "r²SCAN+U", "program": "dft", "energy_above_hull_meV_per_atom": 56, "magnetic_order": "ferromagnetic", "kind_of_order_is_decided_in_this_method": false}, "notes_on_the_results": {"notes": ["Every transition is moved up by 2.53 eV, which makes the least direct gap 4.55 eV, as in HSE06. That is also its band gap.", "The transition across r²SCAN+U's least direct gap, at the zone-boundary point k = (0, 0, 0.5), is forbidden or nearly so: its Kane energy 2|p|²/m is under 0.01 eV. No transition at that point up to 3.0 eV higher has a mean Kane energy of 1 eV.", "Direct absorption that is under 1 per μm, but can still matter in a thick piece, begins at the least direct gap of 4.55 eV.", "Some polarisation reaches 1 per μm at 5.96 eV, and at 7.29 eV all of them do, a spread of 1.33 eV. The first polarisation lies at 13° from a and the last at 4° from c, 82° apart. In between, the strongest absorption falls back to 0.83 per μm, at 6.91 eV.", "Up to 12 eV, the mean ε₂, smoothed by 0.1 eV, has peaks of 0.26 at 6.7 eV, 2.4 at 10.0 eV and 3.5 at 11.0 eV.", "The shift exceeds the gap that it corrects, so the strength of the absorption near the edge is uncertain. Where that absorption is strong, the index is uncertain too, even at long wavelengths. In a magnet one shift for all transitions is crude, and those within an ion's own shell, which colour many such crystals, are missing. r²SCAN+U misplaces the f levels of Ce, so the transitions from or to them are unreliable.", "The remaining notes are on the crystal's structure and ground state.", "The magnetic order is undecided, since the lowest states are too close to rank with confidence."]}, "run_times": {"this_property": ["HSE06 single point with band energies (24 atoms, 24 k-points, bands at 4 k-points, spin-polarised): 4.7 min on 16 vCPUs (Intel Xeon).", "r²SCAN+U single point with independent-particle optics, 2 runs (24 atoms, 126 k-points, spin-polarised): 86 s (1 k-point for the optics, 59 empty bands) and 19 min (98 empty bands, k·p interpolation between the k-points) on 16 vCPUs (Intel Xeon).", "Together these used 6.6 vCPU-hours."]}}